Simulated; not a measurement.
{"formula": "GdAlO3", "space_group": "Pnma", "property": "the elastic constants, and the bulk, shear and Young's moduli", "method": {"name": "small strains, starting from the crystal as relaxed in revPBE", "program": "our DFT code", "run_in": "revPBE", "as_run": ["Our DFT code strained the relaxed crystal, in revPBE."], "in_general": "The cell is strained slightly along each independent direction, its atoms are relaxed, and the elastic constants are read from the stresses, in the ground state's own method and magnetic order. The moduli are Hill's means for a dense polycrystal at 0 K. They say how a perfect crystal gives at first, and nothing of when it yields or breaks. Our DFT code, VASP or ABINIT gives the forces and stresses, and our own scripts fit the constants to them. Outside our DFT code they also relax the atoms, and they correct VASP's stress for its cutoff."}, "notes": ["Our DFT code strained the relaxed crystal, in revPBE."], "structure": {"cell": {"a": 5.413, "b": 7.557, "c": 5.31}, "sites": [["Gd", "4c", 0.0455, 0.25, 0.4893], ["Al", "4a", 0, 0, 0], ["O", "4c", 0.4809, 0.25, 0.5795], ["O", "8d", 0.211, 0.5422, 0.7117]], "relaxed_in": "revPBE", "starting_structure": "a measured one from the Crystallography Open Database"}, "values": {"bulk_modulus_in_GPa": 174, "shear_modulus_in_GPa": 104, "Young's_modulus_in_GPa": 259}, "notes_on_the_results": {"notes": ["Elastic constants in GPa (atoms relaxed under strains of about 1%, x along a and y in the plane of a and b): C₁₁ = 263, C₁₂ = 114, C₁₃ = 102, C₂₂ = 288, C₂₃ = 127, C₃₃ = 338, C₄₄ = 124, C₅₅ = 84.3, C₆₆ = 140.", "A polycrystal, by Hill's mean: bulk modulus 174 GPa, shear modulus 104 GPa, Young's modulus 259 GPa, Poisson's ratio 0.25."]}, "run_times": {"this_calculation": ["Our DFT code, revPBE relaxation in a fixed cell for the elastic constants, 7 runs (20 atoms, 96 k-points, spin-polarised): from 15 s (2 steps) to 81 s (5 steps) on 16 vCPUs, summing to 5.4 min."]}}